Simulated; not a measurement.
{"formula": "Rb4CdV5O15Cl", "space_group": "P4", "property": "surface energy and band edges", "of": {"face": "(1 0 0)", "terminations": ["O, with Rb at 1.33 Å beneath it as cut", "O, with Rb at 1.02 Å beneath it as cut"]}, "method": {"name": "r²SCAN on a slab", "program": "dft"}, "notes": ["The cut isn't flat, but goes round some atoms.", "The cut breaks 13.7 Rb–O (2.89 to 3.76 Å), 2.0 Cd–O (2.23 Å), 2.0 Rb–Cl (3.37 Å) and 2.0 V–O (1.87 Å) bonds per nm², for the two new faces together.", "The slab's two sides differ, so its energy and stress are their means, and any pair of numbers is in the order of the terminations.", "The slab is bare and stoichiometric. A learned potential (PET-OMat) chose its cut.", "The remaining notes are on the crystal's structure and ground state.", "In our tests on thirteen oxides of pentavalent V, the gap in r²SCAN was from 13% narrower than the measured one to 30% wider, and more often wider."], "caution": "Some of these results are doubtful; see the notes after them.", "structure": {"cell": {"a": 9.14, "c": 5.579}, "sites": [["Rb", "4d", 0.164, 0.325, 0], ["Cd", "1a", 0, 0, 0.5659], ["V", "1b", 0.5, 0.5, 0.5464], ["V", "4d", 0.1426, 0.6175, 0.5212], ["O", "1b", 0.5, 0.5, 0.2626], ["O", "2c", 0, 0.5, 0.6338], ["O", "4d", 0.1135, 0.7865, 0.624], ["O", "4d", 0.1415, 0.6155, 0.2285], ["O", "4d", 0.3097, 0.5529, 0.6354], ["Cl", "1a", 0, 0, 0.1016]], "relaxed_in": "r²SCAN", "starting_structure": "a measured one from the Crystallography Open Database", "slab": {"atoms": 78, "thickness_A": 27.4, "surface_cell": {"a": 5.58, "b": 9.14, "gamma": 90.0}}}, "values": {"mean_surface_energy_J_per_m2": null, "ionisation_energy_eV": null, "electron_affinity_eV": null}, "ground_state": {"method": "r²SCAN", "program": "dft", "energy_above_hull_meV_per_atom": 0, "magnetic_order": "none"}, "notes_on_the_results": {"notes": ["Those differ slightly, which adds to the error of any difference between the runs, and can by itself fail a check.", "As cut, the slab has an electric field inside, from a polar cut or from charge that passes between its sides, and it wasn't relaxed. Another termination of this face needn't have one. Such a field tilts a slab's levels, and makes its energy depend on its thickness. So its figures are unreliable, and none is given as a value."], "on_the_method": {"known_error": "None applies, since it gives no value."}}, "run_times": {"this_property": ["The learned potential PET-OMat, first guess at the structure, which DFT may not use (26 atoms): 13 s on 4 vCPUs (AMD EPYC).", "The learned potential PET-OMat, screening and relaxations of candidate slabs, 6 runs (at most 128 atoms): from 2.4 min (1 face) to 13 min (12 faces) on 16 vCPUs, summing to 33 min.", "r²SCAN single point, 2 runs (78 atoms, cell with vacuum): 10 min (9 k-points) and 37 min (36 k-points) on 16 vCPUs (Intel Xeon).", "r²SCAN single point, 6 runs (26 atoms): from 37 s (45 k-points) to 82 s (42 k-points) on 4 vCPUs (Intel Xeon), summing to 5.9 min.", "r²SCAN single point, 22 runs: from 47 s (78 atoms, 12 k-points, cell with vacuum) to 40 min (156 atoms, 24 k-points, cell with vacuum) on 16 vCPUs, summing to 3.4 h.", "r²SCAN single point with band energies, 2 runs (26 atoms, bands at 1 k-point): 22 s (16 k-points) and 36 s (36 k-points) on 4 vCPUs (Intel Xeon).", "HSE06 single point with band energies (26 atoms, 36 k-points, bands at 4 k-points): 89 s on 16 vCPUs (Intel Xeon).", "Together these used 76 vCPU-hours.", "These runs were for 9 cuts of its faces together."]}}